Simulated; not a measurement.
{"formula": "Rb3CeY3Se8", "space_group": "R-3m", "property": "Bader charges", "method": {"name": "r²SCAN+rVV10, with Bader's analysis of the density", "program": "our DFT code", "known_error": "In our tests on over 100 crystals, our DFT code's and VASP's mean charges of an element differed by 0.01 e in the median, and by about 0.3 e at most, in perchlorates, where our DFT code's match a calculation with all the electrons."}, "notes": ["Sites are numbered by element in the order of the structure's list, and are given only where an element's atoms differ by 0.05 e or more.", "A Bader charge is not an oxidation state: in a salt it's usually smaller, and in an alloy it also counts how the atoms share the space.", "Our own script averages the atoms' charges, and gives any maximum of the density on a bond between two like atoms of a non-metal or metalloid to those atoms.", "The remaining notes are on the crystal's structure and ground state.", "r²SCAN leaves the 4f electron of trivalent Ce at the Fermi level, which can make an insulator a metal. A partly filled 4f shell has several states in r²SCAN, and a calculation can end in one that is up to 0.1 eV per atom above the lowest."], "caution": "The crystal's structure or ground state is in some doubt; see the notes after the results.", "structure": {"cell": {"a": 8.345, "c": 23.984}, "sites": [["Rb", "9d", 0.5, 0, 0.5], ["Ce", "3a", 0, 0, 0], ["Y", "9e", 0.5, 0, 0], ["Se", "6c", 0, 0, 0.2679], ["Se", "18h", 0.1664, 0.8336, 0.065]], "relaxed_in": "r²SCAN+rVV10", "starting_structure": "a calculated one from the Alexandria database"}, "values": {"mean_charges_e": {"Rb": 0.8, "Ce": 1.86, "Y": 1.97, "Se": -1.27}, "charges_of_unlike_sites_e": {"Se1": -1.38, "Se2": -1.24}, "mean_basin_volumes_Å3": {"Rb": 28.9, "Ce": 19.4, "Y": 15.3, "Se": 39.3}}, "ground_state": {"method": "r²SCAN+rVV10", "program": "our DFT code", "energy_above_hull_meV_per_atom": 26, "magnetic_order": "none"}, "notes_on_the_results": {"notes": ["The basins leave out 3% of the cell, where the density is under 0.001 electrons per bohr³.", "The remaining notes are on the crystal's structure and ground state.", "At its size, the gap in r²SCAN+rVV10 is typically 20 to 40% too narrow, by our tests, and can be under half the real one.", "Its Ce comes out tetravalent, with no moment, which is doubtful in a compound without N, O, F or Cl: in our tests Ce was trivalent in all 30 such compounds that had a gap and a measured structure, though most of their formulas ask for that. So the real crystal, if it exists, may have moments on Ce, and then a narrower gap or none, whatever the method's usual error."]}, "run_times": {"this_property": ["Our DFT code, r²SCAN+rVV10 single point with Bader charges (15 atoms, 108 k-points): 80 s on 4 vCPUs (Intel Xeon)."]}}